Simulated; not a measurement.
{"material": "amorphous HfO₂ on monolayer WSe₂", "family": "amorphous insulators on monolayer channels", "design": {"channel": "WSe2", "host": "Hf", "guest": "Hf", "share": 0.4, "nitrogen": 0}, "what": "one periodic stack of amorphous HfO₂ and monolayer WSe₂, with two interfaces", "formula": "Hf39W12H8O82Se24", "method": "A stack is periodic, with one perfect trigonal prismatic sheet of 12 formula units between the two faces of a film of the insulator. The film was melted and quenched alone by the learned potential PET-MAD, with every mass set to 25 u, and four hydrogens on each face, which extra anions balance (two H₂O in an oxide). Restraints kept it within 21 Å, the anions apart, and each hydrogen on an anion near its face. That potential, with D3's dispersion, laid the sheet on the film and set the stack's height. Then r²SCAN+rVV10 relaxed its atoms for up to about eight steps at Γ, and r²SCAN at one other k-point lined up the sheet and the film's middle by the potentials at their atoms. The insulator's edges are medians over 6 cells of the glass alone, which PET-MAD quenched and r²SCAN relaxed. They are from PBE0 with 1/ε∞ of exact exchange, in one snapshot of PET-MAD's zero-point and 300 K vibrations. The sheet is cut from the 2H crystal, as r²SCAN+rVV10 relaxes that. Its edges are the free sheet's in HSE06, each moved as spin–orbit coupling moves r²SCAN's. The code is our DFT code, but for the crystal, the spin–orbit shifts and the glass's ε∞, which are VASP's.", "check_against_measurements": {"summary": "This method failed its check, against 20 barriers for holes by photoemission on MoS₂ and WS₂ of one or more layers. A change of insulator was 1.31 eV off (root mean square), where 0.5 was allowed and predicting no change gives 1.28. The values were 1.0 eV off, and the worst, one each of TiO₂ and ZnO, 2.5 eV. Three changes of channel on silica were 0.95 eV off, against 0.57. Six conduction edges by internal photoemission were from 0.4 eV too low to 1.4 eV too high. These figures are from before hydrogen was tethered to the anions in the melt. The channel's gap, which the barrier for electrons subtracts, is unchecked, as are the density, the permittivity and the bonds.", "properties": {}}, "caveats": ["The barriers rest on the dipoles of the film's faces, which the potential and the assumed amount of hydrogen set, and the standard errors leave that out. The potential feels no long-range field, and nothing keeps a film unpolarised. So a stack's barriers are for the film's middle, between faces whose own can differ by 2 eV. An insulator that is grown on a sheet may meet it quite differently, and its screening of the sheet's gap isn't included.", "A stack has a gap if r²SCAN gives it over 0.3 eV at its one k-point. The others are averaged in, and the mean is unsound if they are the majority.", "By our own rule, a cell is partly crystallised if its cations' strongest Bragg peak is over half a perfect crystal's. Glassy ones have 0.15 to 0.4 of it, and some lie between.", "The hybrid's gaps of these glasses can miss those of real films by about 2 eV either way. Silica's is 9.9 eV against a measured 8.9 (Afanas'ev and Stesmans, 2000).", "The quick quench leaves defects in some films, such as molecules of water, or silicon with under four anions."], "this_stack": {"electron_barrier_ev": 1.442, "hole_barrier_ev": 3.03, "r2scan_gap_at_one_k_point_ev": 2.298}, "mean_of_all_stacks": {"electron_barrier_ev": 1.555, "hole_barrier_ev": 2.914, "percent_with_a_gap": 100.0}, "partly_crystallised": false, "strongest_bragg_peak_of_the_cations": 0.26, "closest_pair_across_without_hydrogen": {"atoms": "Se–O", "angstrom": 3.05}, "hydrogens_on_no_anion": 0, "quench_ps": 14.4, "structure_from_learned_potential": {"lattice_angstrom": [[11.424, 0.0, 0.0], [-5.712, 9.894, 0.0], [0.0, 0.0, 24.772]], "sites_fractional": [["W", 0.1614, 0.6446, 0.069], ["Se", 0.8281, 0.3115, 0.0023], ["Se", 0.8281, 0.3103, 0.1368], ["W", 0.3275, 0.9768, 0.0688], ["Se", 0.9932, 0.6429, 0.002], ["Se", 0.9955, 0.6457, 0.1366], ["W", 0.16, 0.1437, 0.0689], ["Se", 0.8266, 0.8105, 0.0022], ["Se", 0.8284, 0.8116, 0.1363], ["W", 0.3278, 0.4785, 0.0695], ["Se", 0.9943, 0.1449, 0.0016], ["Se", 0.9944, 0.1443, 0.1364], ["W", 0.4942, 0.8108, 0.0691], ["Se", 0.1614, 0.4775, 0.002], ["Se", 0.1609, 0.4784, 0.1363], ["W", 0.4943, 0.3098, 0.0704], ["Se", 0.161, 0.9778, 0.0015], ["Se", 0.1599, 0.9764, 0.1351], ["W", 0.6609, 0.644, 0.0699], ["Se", 0.3288, 0.3115, 0.0028], ["Se", 0.3263, 0.3104, 0.1364], ["W", 0.8279, 0.9781, 0.0691], ["Se", 0.4951, 0.6437, 0.0022], ["Se", 0.4942, 0.6448, 0.1367], ["W", 0.662, 0.1441, 0.0692], ["Se", 0.3281, 0.8107, 0.0015], ["Se", 0.3276, 0.8112, 0.1362], ["W", 0.8282, 0.4772, 0.0703], ["Se", 0.495, 0.1449, 0.0023], ["Se", 0.4946, 0.1422, 0.1361], ["W", 0.9939, 0.8106, 0.0686], ["Se", 0.6602, 0.4748, 0.0046], ["Se", 0.6612, 0.4776, 0.1375], ["W", 0.9945, 0.3111, 0.0692], ["Se", 0.6613, 0.9776, 0.0019], ["Se", 0.661, 0.9773, 0.1363], ["O", 0.1619, 0.4337, 0.5661], ["O", 0.8857, 0.2609, 0.7414], ["O", 0.4766, 0.2144, 0.344], ["Hf", 0.79, 0.6438, 0.5625], ["O", 0.3408, 0.5767, 0.8297], ["Hf", 0.4889, 0.3551, 0.565], ["O", 0.6853, 0.585, 0.9012], ["Hf", 0.4538, 0.7739, 0.4604], ["O", 0.9287, 0.0675, 0.4149], ["O", 0.1139, 0.2178, 0.7962], ["O", 0.3557, 0.7368, 0.7017], ["Hf", 0.7754, 0.5282, 0.6801], ["O", 0.4498, 0.4731, 0.3881], ["O", 0.7881, 0.965, 0.5125], ["O", 0.5927, 0.2675, 0.5265], ["Hf", 0.0242, 0.4961, 0.5709], ["Hf", 0.7651, 0.3802, 0.482], ["Hf", 0.4682, 0.2796, 0.7047], ["Hf", 0.9356, 0.24, 0.454], ["Hf", 0.284, 0.0193, 0.6352], ["O", 0.4687, 0.8153, 0.5416], ["O", 0.5492, 0.9768, 0.4442], ["Hf", 0.5652, 0.5619, 0.458], ["Hf", 0.3024, 0.0373, 0.3136], ["O", 0.2023, 0.3579, 0.3249], ["Hf", 0.0738, 0.1746, 0.353], ["Hf", 0.6677, 0.9473, 0.581], ["O", 0.8691, 0.0665, 0.607], ["O", 0.1282, 0.5633, 0.3498], ["O", 0.5947, 0.7093, 0.7526], ["O", 0.0671, 0.2908, 0.6697], ["Hf", 0.9869, 0.0248, 0.5533], ["O", 0.933, 0.6742, 0.6244], ["O", 0.8903, 0.3305, 0.5221], ["O", 0.4828, 0.4524, 0.8267], ["O", 0.6193, 0.763, 0.4401], ["O", 0.9648, 0.018, 0.7051], ["O", 0.2198, 0.1153, 0.3628], ["O", 0.0436, 0.1941, 0.5093], ["O", 0.0621, 0.7391, 0.426], ["O", 0.9076, 0.4721, 0.4209], ["O", 0.1338, 0.9156, 0.6996], ["O", 0.1484, 0.4782, 0.7615], ["O", 0.4779, 0.8777, 0.7859], ["Hf", 0.2541, 0.4815, 0.3872], ["O", 0.8633, 0.7261, 0.7246], ["Hf", 0.9279, 0.427, 0.3476], ["O", 0.7045, 0.9791, 0.7285], ["O", 0.1641, 0.8444, 0.3203], ["O", 0.4651, 0.1919, 0.6148], ["O", 0.3385, 0.2274, 0.7701], ["Hf", 0.8634, 0.6272, 0.4029], ["O", 0.6228, 0.0836, 0.5544], ["O", 0.9077, 0.5731, 0.5221], ["O", 0.3533, 0.454, 0.7172], ["O", 0.1385, 0.5738, 0.6429], ["O", 0.6749, 0.0876, 0.6501], ["O", 0.4701, 0.4119, 0.6428], ["O", 0.0981, 0.9823, 0.6045], ["O", 0.8568, 0.7981, 0.3761], ["Hf", 0.6572, 0.6036, 0.8072], ["O", 0.9898, 0.3674, 0.8713], ["Hf", 0.3093, 0.405, 0.7939], ["Hf", 0.2559, 0.3682, 0.6394], ["O", 0.6988, 0.7756, 0.8465], ["Hf", 0.5704, 0.1225, 0.3846], ["O", 0.8047, 0.0657, 0.8334], ["O", 0.2807, 0.2854, 0.5705], ["O", 0.261, 0.1814, 0.6734], ["Hf", 0.3298, 0.7139, 0.613], ["O", 0.9359, 0.5474, 0.727], ["Hf", 0.9421, 0.843, 0.6589], ["Hf", 0.8665, 0.1182, 0.6843], ["O", 0.0671, 0.9266, 0.8026], ["Hf", 0.6584, 0.8901, 0.8007], ["O", 0.1592, 0.72, 0.8051], ["Hf", 0.6787, 0.2496, 0.6105], ["Hf", 0.3859, 0.2748, 0.4043], ["O", 0.1739, 0.6953, 0.5529], ["O", 0.3789, 0.5628, 0.475], ["Hf", 0.2973, 0.6823, 0.7807], ["Hf", 0.1525, 0.084, 0.7446], ["O", 0.703, 0.4473, 0.5972], ["Hf", 0.2225, 0.7642, 0.3764], ["O", 0.3734, 0.9043, 0.6314], ["Hf", 0.233, 0.3679, 0.5037], ["O", 0.6742, 0.4638, 0.4323], ["O", 0.8842, 0.3765, 0.6301], ["O", 0.3581, 0.6932, 0.3894], ["O", 0.9652, 0.277, 0.3713], ["O", 0.4109, 0.9566, 0.3505], ["O", 0.4274, 0.0734, 0.7075], ["Hf", 0.5052, 0.9427, 0.7012], ["Hf", 0.5354, 0.6179, 0.6798], ["O", 0.1151, 0.4227, 0.453], ["O", 0.3805, 0.5689, 0.6236], ["Hf", 0.8297, 0.8826, 0.4491], ["O", 0.8421, 0.6177, 0.8242], ["Hf", 0.4664, 0.0419, 0.5042], ["Hf", 0.0244, 0.4423, 0.701], ["O", 0.2132, 0.2858, 0.4233], ["O", 0.0115, 0.9135, 0.4936], ["O", 0.2989, 0.8441, 0.4593], ["O", 0.7412, 0.2199, 0.4374], ["O", 0.7276, 0.2554, 0.327], ["O", 0.7065, 0.6542, 0.6443], ["O", 0.8452, 0.8368, 0.5841], ["O", 0.5886, 0.5546, 0.5406], ["Hf", 0.135, 0.8128, 0.5035], ["O", 0.6615, 0.3168, 0.6865], ["Hf", 0.9942, 0.7169, 0.7784], ["O", 0.4537, 0.1478, 0.4411], ["O", 0.9819, 0.0447, 0.2944], ["O", 0.7837, 0.6909, 0.4741], ["O", 0.2876, 0.9822, 0.5423], ["O", 0.5611, 0.8158, 0.6415], ["O", 0.317, 0.0928, 0.2385], ["O", 0.6148, 0.4895, 0.7309], ["O", 0.4189, 0.3529, 0.4842], ["Hf", 0.953, 0.239, 0.8131], ["O", 0.8634, 0.5573, 0.3309], ["H", 0.8886, 0.8436, 0.3418], ["H", 0.3583, 0.1837, 0.2251], ["H", 0.6778, 0.2874, 0.306], ["H", 0.9822, 0.0373, 0.2558], ["H", 0.0358, 0.9429, 0.8362], ["H", 0.7746, 0.5966, 0.8948], ["H", 0.0472, 0.4639, 0.87], ["H", 0.7012, 0.6778, 0.9024]]}, "structure_after_r2scan": {"lattice_angstrom": [[11.424, 0.0, 0.0], [-5.712, 9.894, 0.0], [0.0, 0.0, 24.772]], "sites_fractional": [["W", 0.1717, 0.5933, 0.0667], ["Se", 0.8383, 0.2598, 0.9995], ["Se", 0.8387, 0.2597, 0.1345], ["W", 0.3382, 0.9268, 0.0668], ["Se", 0.0045, 0.5927, 0.9993], ["Se", 0.0055, 0.5936, 0.1343], ["W", 0.1713, 0.0925, 0.0666], ["Se", 0.8389, 0.761, 0.0002], ["Se", 0.8387, 0.7601, 0.1343], ["W", 0.3384, 0.4283, 0.0666], ["Se", 0.0049, 0.0935, 0.9993], ["Se", 0.0057, 0.0937, 0.1344], ["W", 0.5052, 0.7603, 0.067], ["Se", 0.1716, 0.4269, 0.999], ["Se", 0.1718, 0.4273, 0.1343], ["W", 0.5058, 0.2597, 0.0669], ["Se", 0.1717, 0.9264, 0.9991], ["Se", 0.171, 0.9257, 0.1341], ["W", 0.6713, 0.5929, 0.067], ["Se", 0.3388, 0.2605, 0.9995], ["Se", 0.3384, 0.2615, 0.133], ["W", 0.8385, 0.9274, 0.0671], ["Se", 0.5051, 0.5941, 0.9995], ["Se", 0.505, 0.5937, 0.1344], ["W", 0.6718, 0.0933, 0.067], ["Se", 0.3387, 0.7601, 0.9993], ["Se", 0.3381, 0.7601, 0.1342], ["W", 0.8385, 0.4263, 0.0672], ["Se", 0.5054, 0.0933, 0.9993], ["Se", 0.5053, 0.0928, 0.1343], ["W", 0.0056, 0.76, 0.0668], ["Se", 0.6721, 0.4259, 0.0], ["Se", 0.6717, 0.4264, 0.1346], ["W", 0.0055, 0.2605, 0.0668], ["Se", 0.6718, 0.9268, 0.9994], ["Se", 0.6717, 0.9268, 0.1345], ["O", 0.1593, 0.4506, 0.5666], ["O", 0.8848, 0.275, 0.7423], ["O", 0.4742, 0.2298, 0.3449], ["Hf", 0.787, 0.6595, 0.563], ["O", 0.3442, 0.5964, 0.829], ["Hf", 0.4853, 0.3693, 0.5653], ["O", 0.6722, 0.5825, 0.9005], ["Hf", 0.4514, 0.7891, 0.4613], ["O", 0.9267, 0.084, 0.4164], ["O", 0.1098, 0.2326, 0.7952], ["O", 0.3536, 0.7526, 0.702], ["Hf", 0.7744, 0.5416, 0.68], ["O", 0.4471, 0.4884, 0.3887], ["O", 0.7853, 0.9788, 0.5138], ["O", 0.5869, 0.2802, 0.5267], ["Hf", 0.0211, 0.5121, 0.5721], ["Hf", 0.761, 0.3952, 0.483], ["Hf", 0.4652, 0.2959, 0.7056], ["Hf", 0.9319, 0.2561, 0.4553], ["Hf", 0.2836, 0.0344, 0.6361], ["O", 0.4665, 0.8302, 0.5426], ["O", 0.547, 0.9921, 0.445], ["Hf", 0.5618, 0.5775, 0.4587], ["Hf", 0.3002, 0.0516, 0.3141], ["O", 0.1959, 0.3746, 0.3259], ["Hf", 0.0707, 0.1909, 0.3543], ["Hf", 0.6649, 0.9623, 0.5819], ["O", 0.8664, 0.0802, 0.6078], ["O", 0.1249, 0.5792, 0.3518], ["O", 0.5945, 0.7245, 0.7524], ["O", 0.0644, 0.3056, 0.67], ["Hf", 0.9861, 0.0413, 0.5546], ["O", 0.931, 0.6879, 0.6247], ["O", 0.8862, 0.3468, 0.5237], ["O", 0.479, 0.466, 0.8255], ["O", 0.6165, 0.7785, 0.4406], ["O", 0.9623, 0.0315, 0.7052], ["O", 0.2188, 0.1344, 0.3621], ["O", 0.0404, 0.2099, 0.5104], ["O", 0.0592, 0.753, 0.4277], ["O", 0.9025, 0.4853, 0.4216], ["O", 0.1324, 0.9303, 0.7], ["O", 0.1495, 0.4955, 0.7612], ["O", 0.4762, 0.8931, 0.7862], ["Hf", 0.2505, 0.4979, 0.3882], ["O", 0.8607, 0.7398, 0.7247], ["Hf", 0.925, 0.4429, 0.3478], ["O", 0.7024, 0.9929, 0.7294], ["O", 0.159, 0.8605, 0.3231], ["O", 0.4629, 0.2075, 0.6155], ["O", 0.335, 0.2409, 0.7706], ["Hf", 0.861, 0.6422, 0.4041], ["O", 0.6198, 0.0983, 0.5551], ["O", 0.9066, 0.5908, 0.5223], ["O", 0.3523, 0.4673, 0.7177], ["O", 0.1361, 0.588, 0.6439], ["O", 0.6736, 0.1026, 0.6506], ["O", 0.4681, 0.4271, 0.6429], ["O", 0.0976, 0.9982, 0.6049], ["O", 0.8547, 0.8135, 0.3772], ["Hf", 0.6546, 0.6167, 0.8073], ["O", 0.9875, 0.3811, 0.8721], ["Hf", 0.3057, 0.4212, 0.7945], ["Hf", 0.2535, 0.3835, 0.6405], ["O", 0.6964, 0.7869, 0.8471], ["Hf", 0.5664, 0.1365, 0.3855], ["O", 0.8034, 0.0781, 0.833], ["O", 0.2771, 0.3006, 0.5713], ["O", 0.2587, 0.1966, 0.6741], ["Hf", 0.3268, 0.7283, 0.614], ["O", 0.9333, 0.5616, 0.7277], ["Hf", 0.9421, 0.858, 0.6598], ["Hf", 0.8637, 0.1318, 0.6852], ["O", 0.0594, 0.9393, 0.8027], ["Hf", 0.6551, 0.9018, 0.8017], ["O", 0.1564, 0.7352, 0.8056], ["Hf", 0.6751, 0.2637, 0.611], ["Hf", 0.3839, 0.2907, 0.4045], ["O", 0.172, 0.7107, 0.554], ["O", 0.3753, 0.5779, 0.4757], ["Hf", 0.2958, 0.6996, 0.7812], ["Hf", 0.1496, 0.0986, 0.7456], ["O", 0.7006, 0.4604, 0.5962], ["Hf", 0.2193, 0.7801, 0.3778], ["O", 0.3734, 0.9197, 0.6318], ["Hf", 0.2296, 0.3833, 0.5044], ["O", 0.6696, 0.4785, 0.4333], ["O", 0.8812, 0.394, 0.6316], ["O", 0.3558, 0.7092, 0.3907], ["O", 0.9609, 0.2932, 0.3731], ["O", 0.4072, 0.9711, 0.3519], ["O", 0.4253, 0.0881, 0.7079], ["Hf", 0.5041, 0.9582, 0.7023], ["Hf", 0.5344, 0.6326, 0.6798], ["O", 0.1115, 0.4386, 0.4544], ["O", 0.3782, 0.584, 0.6246], ["Hf", 0.8278, 0.8987, 0.4502], ["O", 0.8395, 0.6303, 0.8248], ["Hf", 0.4643, 0.0575, 0.5049], ["Hf", 0.0219, 0.457, 0.7021], ["O", 0.2103, 0.3022, 0.4241], ["O", 0.0083, 0.9289, 0.4944], ["O", 0.2965, 0.8587, 0.4606], ["O", 0.7357, 0.2347, 0.4392], ["O", 0.7236, 0.2712, 0.3285], ["O", 0.7041, 0.6667, 0.6439], ["O", 0.8448, 0.8522, 0.5851], ["O", 0.5855, 0.5685, 0.5411], ["Hf", 0.1328, 0.8272, 0.5047], ["O", 0.6578, 0.3309, 0.6867], ["Hf", 0.9903, 0.7302, 0.7792], ["O", 0.4491, 0.162, 0.4416], ["O", 0.9785, 0.0596, 0.2963], ["O", 0.7799, 0.706, 0.4749], ["O", 0.2857, 0.9972, 0.5432], ["O", 0.5614, 0.8303, 0.6424], ["O", 0.3186, 0.0913, 0.238], ["O", 0.6135, 0.5044, 0.7306], ["O", 0.4149, 0.3677, 0.4849], ["Hf", 0.9494, 0.2528, 0.8141], ["O", 0.8631, 0.5749, 0.3325], ["H", 0.8889, 0.8609, 0.3433], ["H", 0.3482, 0.1708, 0.2161], ["H", 0.6722, 0.3003, 0.3067], ["H", 0.9763, 0.0458, 0.258], ["H", 0.0255, 0.9537, 0.8362], ["H", 0.7618, 0.5933, 0.8968], ["H", 0.0368, 0.478, 0.8744], ["H", 0.6899, 0.6751, 0.9048]]}, "definitions": "The barrier for holes is the channel's valence edge less the insulator's, and that for electrons is the insulator's conduction edge less the channel's. By our own rule, the glass's valence edge passes over one filled level for every 20 anions, which in oxides usually puts it 0.2 to 0.7 eV under the highest, and with nitrogen can put it further. Its conduction edge passes over up to as many empty levels that are spread over fewer than ten atoms.", "run_times": ["r²SCAN and HSE06 on the channel in our DFT code, 2 runs (3 to 12 atoms): 24 to 45 s each on 16 vCPUs (AMD EPYC, Intel Xeon).", "melt, quench and vibrations of the glass with PET-MAD, 6 runs (99 atoms): 858 to 1,550 s each on 4 vCPUs (AMD EPYC, Intel Xeon).", "r²SCAN relaxation of the glass in our DFT code, 6 runs (99 atoms): 121 to 575 s each on 16 vCPUs (AMD EPYC, Intel Xeon).", "levels of the glass in our DFT code, once with HSE06 and twice with dielectric-dependent PBE0, 6 runs (99 atoms): 457 to 883 s each on 16 vCPUs (AMD EPYC, Intel Xeon).", "melt and quench of the film with PET-MAD, 16 runs (129 atoms): 1,407 to 2,046 s each on 4 vCPUs (AMD EPYC, Intel Xeon).", "relaxation of the sheet on the film with PET-MAD and D3, 16 runs (165 atoms): 352 to 694 s each on 4 vCPUs (AMD EPYC, Intel Xeon).", "r²SCAN+rVV10 relaxation of the stack in our DFT code, 16 runs (165 atoms): 98 to 439 s each on 16 vCPUs (AMD EPYC, Intel Xeon)."]}